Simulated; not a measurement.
{"formula": "Li3LaCe2S6", "space_group": "C2/m", "property": "electric field gradients and quadrupole couplings", "method": {"name": "r²SCAN", "program": "dft", "known_error": "In our tests on 74 crystals, none a known magnet or with a U, 83 quadrupole couplings lay typically 10% from the measured ones, but small ones can be far off, and in four salts with nearly degenerate d orbitals Fe's Mössbauer splittings were mostly 1.6 to 3 times too large."}, "notes": ["The gradients are for atoms at rest. Vzz is the tensor's principal value of largest size. A coupling is the size of eQVzz/h, for the isotope's tabulated quadrupole moment Q (Stone, IAEA, INDC(NDS)-0833, 2021). A site's number counts its element's sites in the structure's order.", "Spin–orbit coupling is left out, which can move the gradients at and beside Ce. In our tests it moved some heavy elements' by next to nothing, and Bi's in Bi₂Se₃ by over half.", "The gradients are those of the magnetic state, whose order, uneven filling of the orbitals or slight distortion can give a site a gradient or an asymmetry that the structure's symmetry forbids. Where it makes a site's atoms differ, the largest is given. An NQR line leaves out the hyperfine field of that order, which would split it.", "The remaining notes are on the crystal's structure and ground state.", "r²SCAN leaves the 4f electron of trivalent Ce at the Fermi level, which can make an insulator a metal. A partly filled 4f shell has several states in r²SCAN, and a calculation can end in one that is up to 0.1 eV per atom above the lowest.", "Beside the open 4f shell of trivalent Ce, Eu or Yb, the gap in r²SCAN usually opens at the 4f levels, and was 4 to 8 times too narrow in our tests on five oxides.", "r²SCAN can choose the wrong magnetic order, or give one to a crystal that really has none."], "caution": "The crystal's structure or ground state is in some doubt; see the notes after the results.", "structure": {"cell": {"a": 7.139, "b": 12.377, "c": 6.638, "beta": 110.92}, "sites": [["Li", "2a", 0, 0, 0], ["Li", "4g", 0, 0.3281, 0], ["La", "2d", 0, 0.5, 0.5], ["Ce", "4h", 0, 0.1663, 0.5], ["S", "4i", 0.2483, 0, 0.7562], ["S", "8j", 0.2468, 0.1684, 0.2442]], "relaxed_in": "r²SCAN", "starting_structure": "a calculated one from the Alexandria database"}, "values": {"sites": {"Li1": {"Vzz_1e21_V_per_m2": 0.039, "asymmetry": 0.33, "isotope": "7Li", "quadrupole_coupling_size_MHz": 0.037, "highest_NQR_line_MHz": 0.019}, "Li2": {"Vzz_1e21_V_per_m2": 0.035, "asymmetry": 0.0, "isotope": "7Li", "quadrupole_coupling_size_MHz": 0.034, "highest_NQR_line_MHz": 0.017}, "La": {"Vzz_1e21_V_per_m2": 4.35, "asymmetry": 0.02, "Vzz_axis": "at 56° to its shortest bond (to S)", "isotope": "139La", "quadrupole_coupling_size_MHz": 21.6, "highest_NQR_line_MHz": 4.64}, "Ce": {"Vzz_1e21_V_per_m2": null}, "S1": {"Vzz_1e21_V_per_m2": -0.29, "asymmetry": 0.02, "isotope": "33S", "quadrupole_coupling_size_MHz": 0.479, "highest_NQR_line_MHz": 0.239}, "S2": {"Vzz_1e21_V_per_m2": -0.36, "asymmetry": 0.2, "isotope": "33S", "quadrupole_coupling_size_MHz": 0.604, "highest_NQR_line_MHz": 0.304}}}, "ground_state": {"method": "r²SCAN", "program": "dft", "energy_above_hull_meV_per_atom": 48, "magnetic_order": "ferromagnetic", "kind_of_order_is_decided_in_this_method": false}, "notes_on_the_results": {"notes": ["In 10²¹ V/m², Vzz comes out as +3.52 (asymmetry 0.02) at Ce. That isn't given as a value, since the f shell may be partly filled, and this calculation can't be relied on for which of its orbitals are filled.", "The remaining notes are on the crystal's structure and ground state.", "The magnetic order is undecided, since the lowest states are too close to rank with confidence.", "The gap depends on the order: in r²SCAN and on the same k-points, another state, with opposed spins and no net moment, has a gap that is 0.11 eV wider."]}, "run_times": {"this_property": ["r²SCAN single point with electric field gradients (12 atoms, 135 k-points, spin-polarised): 59 s on 16 vCPUs (Intel Xeon)."]}}